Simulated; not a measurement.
{"formula": "Ba3ZrTi2O9", "space_group": "P-3m1", "property": "band gap", "method": {"name": "HSE06, without phonons or spin–orbit coupling, but for the values that name the coupling", "program": "dft", "known_error": "In our tests on 25 oxides of early transition metals to which it gave 2 to 4 eV, HSE06 missed the measured gap, mostly an edge of absorption, by 0.4 eV on average, and was usually too wide."}, "structure": {"cell": {"a": 5.742, "c": 7.042}, "sites": [["Ba", "1a", 0, 0, 0], ["Ba", "2d", "1/3", "2/3", 0.3275], ["Zr", "1b", 0, 0, 0.5], ["Ti", "2d", "1/3", "2/3", 0.8375], ["O", "3e", 0.5, 0, 0], ["O", "6i", 0.1719, 0.8281, 0.674]], "relaxed_in": "r²SCAN", "starting_structure": "a calculated one from the Alexandria database"}, "values": {"band_gap_eV": 3.61, "gap_type": "indirect", "valence_top_at": "A", "conduction_bottom_at": "Γ", "least_direct_gap_eV": 3.77, "least_direct_gap_at": "Γ", "band_gap_with_spin_orbit_eV": 3.59}, "ground_state": {"method": "r²SCAN", "program": "dft", "energy_above_hull_meV_per_atom": 6, "band_gap_eV": 2.55, "magnetic_order": "none"}, "notes_on_the_results": {"notes": ["The gap with spin–orbit coupling is HSE06's, less the 0.02 eV that the coupling takes from the gap in r²SCAN on this structure."]}, "run_times": {"this_property": ["HSE06 single point with band energies (15 atoms, 4×4×4 k-mesh, bands at 1 k-point): 30 s on 16 vCPUs (AMD EPYC).", "r²SCAN+SOC single point with band energies (15 atoms, 4×4×4 k-mesh, with a search for the band edges over many further k-points): 14 s on 16 vCPUs (AMD EPYC).", "Together these used 12 vCPU-minutes.", "Of these, the runs added for a study of the band edges with spin–orbit coupling (methods run: r²SCAN+SOC) used 3.7 vCPU-minutes.", "A calculation may also rest on runs that weren't added for it."]}}